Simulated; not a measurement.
{"material": "amorphous Zr₄₃Ti₂₄Sc₁₉Hf₁₄ oxide", "family": "amorphous high-κ oxides", "design": {"base": "Zr", "second": "Ti", "second_percent": 24, "third": "Hf", "third_percent": 14, "fourth": "Sc", "fourth_percent": 19, "nitrogen": 0}, "nominal_atomic_percent": {"Hf": 4.82, "O": 65.58, "Sc": 6.54, "Ti": 8.26, "Zr": 14.8}, "method": "One cell of this glass, which learned potentials quenched from the melt and DFT then relaxed. One cell's values scatter about the glass's. Springs kept the hot anions from pairing. So fast a quench leaves more disorder than a real glass has, and the composition may really crystallise or unmix. VASP then calculated the cells in r²SCAN+rVV10 at one k-point, without spin. A cell counts as relaxed if no force is over 0.15 eV/Å. A learned potential proposes how the ions follow a strain or a field, and directions in which it slides are pinned. That can leave one cell's modulus a fifth too high. The moduli are Voigt's averages, an upper bound. Neighbours are counted within 1.32 times the cation's usual distance to its three nearest anions, and their means are over the cations. The mean bond length averages each kind of bond's median. The formation energy is from the elements' crystals and molecules, whose runs had their own cutoff and k-meshes, with no correction. The electrons' responses are plain r²SCAN's. The spectrum is of independent electrons on a finer mesh, with the empty bands raised by HSE06's shift. Tauc's line is fitted where α is 30,000 to 200,000 per cm, and no gap is given where it ends well below the cells' lowest transitions. The index is at 633 nm, from ε∞ in a finite field, with that spectrum's dispersion.", "check_against_measurements": {"summary": "Against measurements on dense films and bulk glasses of oxides and oxynitrides, this method's mean error, and its root-mean-square error in a change, were: density 1% low and 5% (45 cases); Young's modulus 18% low and 21% (29 cases); index 1% high and 3% (34 cases); dielectric constant κ 3% low and 37% (76 cases); Tauc gap 13% low and 23% (31 cases, and 1 with no value). Over amorphous materials of all sorts, they were 1% high and 2% for 50 bond lengths, and 1% high and 13% for 53 coordination numbers. No formation energy or thermal conductivity was compared.", "properties": {"density": {"bar": "met", "least_change_taken_as_resolved": "12%"}, "Young's modulus": {"bar": "missed, with an error in a change of 21% (23% among films), against a bar of 11% and 64% for predicting no change", "least_change_taken_as_resolved": "26%"}, "refractive index": {"bar": "missed, with an error in a change of 4.1% among films, against a bar of 3.5% and 19% for predicting no change", "least_change_taken_as_resolved": "7%"}, "dielectric constant κ": {"bar": "missed, with an error in a change of 37% (45% among films), against a bar of 15% and 90% for predicting no change", "least_change_taken_as_resolved": "57%"}, "Tauc gap": {"bar": "missed, with an error in a change of 23%, against a bar of 9% and 39% for predicting no change", "least_change_taken_as_resolved": "26%"}, "mean bond length": {"bar": "missed, with an error in a change of 2.7% among films, against a bar of 2% and 22% for predicting no change", "least_change_taken_as_resolved": "4%"}, "mean coordination number": {"bar": "missed, with an error in a change of 13% (15% among films), against a bar of 10% and 69% for predicting no change", "least_change_taken_as_resolved": "17%"}}}, "known_limit": "In the comparison with measurements, five of nine films with much La or Zr had a calculated κ of 1.6 to 1.8 times the measured one, though two of LaLuO₃ had a third too little. So a rise in κ that comes from adding either may not be real.", "atoms_in_the_cell": {"Hf": 5, "O": 65, "Sc": 6, "Ti": 8, "Zr": 15}, "density_g_per_cm3": 5.557, "youngs_modulus_gpa": 139.082, "mean_coordination": 6.353, "mean_bond_length_angstrom": 2.089, "formation_energy_ev_per_atom": -3.618, "bulk_modulus_gpa": 128.448, "shear_modulus_gpa": 52.701, "failures": [], "structure_from_the_learned_potential": {"cubic_cell_side_angstrom": 10.589, "positions_angstrom": {"Hf": [[9.845, 5.822, 9.41], [1.832, 3.416, 9.654], [4.479, 1.177, 10.427], [1.748, 0.662, 7.805], [4.791, 4.805, 0.704]], "O": [[2.982, 9.922, 6.844], [4.624, 9.758, 9.84], [6.456, 8.42, 8.717], [2.855, 4.896, 10.521], [3.342, 3.448, 3.883], [0.127, 8.61, 4.739], [5.98, 1.53, 9.114], [8.178, 10.298, 9.958], [7.247, 4.739, 5.461], [6.239, 1.328, 1.102], [10.382, 6.927, 0.929], [6.18, 10.003, 4.298], [4.484, 5.32, 5.289], [9.837, 8.131, 9.219], [2.66, 1.856, 6.159], [5.06, 6.718, 10.26], [1.812, 4.443, 5.602], [2.003, 6.789, 5.324], [5.41, 10.352, 7.164], [1.503, 2.565, 1.003], [0.483, 1.692, 9.33], [1.317, 0.287, 2.724], [9.298, 6.416, 4.975], [10.187, 9.796, 1.175], [8.294, 2.496, 9.887], [0.062, 4.392, 0.005], [0.577, 2.471, 3.565], [5.087, 6.475, 7.671], [9.468, 3.569, 5.97], [7.831, 10.46, 2.328], [9.487, 1.771, 1.525], [6.771, 8.45, 0.901], [3.043, 1.785, 9.069], [7.926, 1.761, 7.414], [4.742, 8.789, 2.269], [1.613, 7.657, 2.719], [8.517, 4.491, 8.246], [4.151, 2.841, 1.08], [9.215, 5.022, 2.703], [2.485, 7.659, 7.588], [2.915, 8.145, 0.582], [5.988, 4.408, 9.67], [8.326, 1.295, 4.4], [5.879, 3.427, 7.113], [6.852, 3.161, 3.476], [6.576, 6.952, 4.15], [2.975, 0.36, 0.982], [0.54, 9.236, 7.135], [0.642, 4.082, 8.122], [8.671, 7.894, 2.601], [7.541, 6.715, 7.032], [1.155, 5.19, 2.677], [10.299, 6.361, 7.326], [3.182, 4.252, 7.823], [6.314, 5.34, 1.791], [1.565, 9.918, 9.449], [1.272, 6.528, 9.382], [4.917, 8.199, 5.84], [3.679, 5.898, 2.133], [4.188, 0.761, 3.296], [0.167, 1.388, 6.812], [8.059, 6.523, 10.035], [2.9, 9.351, 4.456], [8.232, 9.6, 6.679], [5.49, 1.793, 5.252]], "Sc": [[9.658, 2.64, 8.189], [4.457, 8.58, 7.814], [0.884, 0.578, 0.466], [9.455, 8.189, 6.338], [10.454, 3.642, 1.887], [9.725, 0.455, 3.045]], "Ti": [[1.804, 8.578, 5.728], [4.924, 8.383, 0.409], [5.761, 6.606, 5.934], [8.769, 5.36, 6.432], [6.785, 3.131, 8.717], [1.003, 8.368, 8.749], [8.006, 1.141, 0.486], [6.542, 6.648, 8.911]], "Zr": [[8.857, 8.442, 0.491], [6.727, 8.596, 2.966], [6.371, 1.206, 3.188], [7.181, 10.399, 8.057], [7.424, 2.648, 5.612], [4.071, 3.415, 6.139], [4.477, 10.477, 5.354], [1.852, 5.682, 7.271], [2.722, 9.352, 2.395], [10.319, 6.894, 3.212], [2.71, 2.006, 2.58], [1.862, 6.439, 0.899], [7.369, 5.136, 3.366], [0.746, 2.788, 5.479], [2.859, 5.467, 3.881]]}}, "structure_relaxed_by_dft": {"cubic_cell_side_angstrom": 10.571, "positions_angstrom": {"Hf": [[9.831, 5.818, 9.398], [1.835, 3.41, 9.631], [4.467, 1.171, 10.409], [1.741, 0.661, 7.787], [4.784, 4.798, 0.705]], "O": [[2.97, 9.905, 6.83], [4.622, 9.749, 9.811], [6.438, 8.412, 8.703], [2.854, 4.884, 10.511], [3.353, 3.442, 3.882], [0.108, 8.6, 4.733], [5.968, 1.537, 9.099], [8.163, 10.277, 9.95], [7.224, 4.732, 5.456], [6.219, 1.295, 1.1], [10.356, 6.899, 0.904], [6.186, 9.986, 4.291], [4.475, 5.314, 5.288], [9.816, 8.103, 9.193], [2.638, 1.859, 6.164], [5.041, 6.709, 10.236], [1.834, 4.425, 5.598], [1.98, 6.775, 5.305], [5.389, 10.351, 7.156], [1.516, 2.567, 0.995], [0.487, 1.697, 9.317], [1.308, 0.284, 2.723], [9.271, 6.386, 4.956], [10.182, 9.76, 1.162], [8.28, 2.493, 9.882], [0.077, 4.384, 10.566], [0.593, 2.477, 3.557], [5.057, 6.472, 7.66], [9.445, 3.569, 5.963], [7.829, 10.447, 2.314], [9.513, 1.739, 1.51], [6.758, 8.431, 0.895], [3.039, 1.775, 9.051], [7.914, 1.762, 7.406], [4.735, 8.778, 2.265], [1.599, 7.648, 2.705], [8.498, 4.484, 8.237], [4.161, 2.84, 1.084], [9.211, 5.009, 2.681], [2.476, 7.658, 7.569], [2.909, 8.134, 0.574], [5.983, 4.421, 9.657], [8.345, 1.29, 4.393], [5.868, 3.432, 7.105], [6.884, 3.151, 3.452], [6.549, 6.945, 4.153], [2.964, 0.367, 0.98], [0.532, 9.222, 7.129], [0.635, 4.074, 8.1], [8.651, 7.874, 2.602], [7.52, 6.708, 7.018], [1.164, 5.177, 2.656], [10.271, 6.345, 7.309], [3.179, 4.253, 7.823], [6.31, 5.359, 1.791], [1.566, 9.911, 9.432], [1.276, 6.509, 9.353], [4.904, 8.196, 5.841], [3.684, 5.904, 2.13], [4.179, 0.75, 3.287], [0.15, 1.384, 6.809], [8.035, 6.517, 10.009], [2.884, 9.334, 4.447], [8.203, 9.578, 6.687], [5.485, 1.795, 5.233]], "Sc": [[9.642, 2.632, 8.194], [4.428, 8.57, 7.805], [0.869, 0.584, 0.466], [9.421, 8.17, 6.338], [10.439, 3.623, 1.874], [9.72, 0.431, 3.057]], "Ti": [[1.788, 8.568, 5.715], [4.913, 8.368, 0.408], [5.753, 6.591, 5.929], [8.76, 5.337, 6.422], [6.775, 3.138, 8.704], [1.003, 8.357, 8.745], [7.999, 1.133, 0.502], [6.526, 6.638, 8.89]], "Zr": [[8.835, 8.418, 0.487], [6.713, 8.576, 2.961], [6.347, 1.208, 3.183], [7.148, 10.392, 8.063], [7.417, 2.635, 5.594], [4.062, 3.407, 6.124], [4.474, 10.441, 5.339], [1.855, 5.675, 7.26], [2.719, 9.334, 2.384], [10.301, 6.875, 3.198], [2.704, 2.002, 2.579], [1.858, 6.418, 0.898], [7.373, 5.141, 3.363], [0.74, 2.782, 5.476], [2.855, 5.456, 3.876]]}}, "run_times": ["melt and quench on the learned potential PET-MAD-S 1.6 (with VASP's single points, to correct its pressure), 6 runs (96 to 102 atoms): 6,128 to 10,470 s each on 4 vCPUs (AMD EPYC).", "r²SCAN+rVV10 relaxation in VASP, 6 runs (96 to 102 atoms): 484 to 1,971 s each on 16 vCPUs (AMD EPYC).", "r²SCAN response to a field in VASP, 4 runs (96 to 102 atoms): 1,230 to 2,163 s each on 16 vCPUs (AMD EPYC, Intel Xeon).", "r²SCAN+rVV10 force constants in VASP, 4 runs (96 to 102 atoms): 636 to 807 s each on 16 vCPUs (AMD EPYC, Intel Xeon).", "r²SCAN+rVV10 elastic constants in VASP, 6 runs (96 to 102 atoms): 1,171 to 1,468 s each on 16 vCPUs (AMD EPYC, Intel Xeon).", "HSE06 levels in VASP, 4 runs (96 to 102 atoms): 226 to 401 s each on 16 vCPUs (AMD EPYC, Intel Xeon).", "r²SCAN optical spectrum in VASP, 4 runs (96 to 102 atoms): 835 to 1,731 s each on 16 vCPUs (AMD EPYC, Intel Xeon)."]}